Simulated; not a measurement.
{"formula": "Mo4O11", "space_group": "Pc", "property": "band gap", "method": {"name": "HSE06, without phonons or spin–orbit coupling", "program": "dft", "known_error": "In our one test on a magnet of a 4d or 5d metal HSE06's gap was about 2 eV wider than the measured one, and in 44 magnetic insulators of 3d metals it missed by 0.7 eV on average."}, "notes": ["Whether the gap is direct is judged in the zone of the magnetic cell, which is twice as large as the crystal's primitive cell and folds its bands.", "An atomic sphere holds only a third to three quarters of a 4d or 5d ion's spin.", "The remaining notes are on the crystal's structure and ground state.", "The gap in r²SCAN+U may be too narrow, but a U on Mo or W can also open a gap in a crystal that is really a metal.", "r²SCAN+U can choose the wrong magnetic order, or give one to a crystal that really has none.", "With a U, an order of the d orbitals can distort a crystal far more than it really does."], "caution": "Some of these results are doubtful; see the notes after them.", "structure": {"cell": {"a": 5.521, "b": 6.829, "c": 24.644, "beta": 90.13}, "sites": [["Mo", "2a", 0, 0.0521, 0], ["Mo", "2a", 0.0002, 0.4105, 0.1168], ["Mo", "2a", 0.4847, 0.3817, 0.9431], ["Mo", "2a", 0.4948, 0.2678, 0.5615], ["Mo", "2a", 0.5012, 0.4477, 0.295], ["Mo", "2a", 0.504, 0.1036, 0.1754], ["Mo", "2a", 0.9851, 0.1176, 0.3521], ["Mo", "2a", 0.9993, 0.2271, 0.7335], ["O", "2a", 0.0032, 0.0667, 0.4226], ["O", "2a", 0.0031, 0.4036, 0.681], ["O", "2a", 0.2082, 0.2634, 0.9554], ["O", "2a", 0.2224, 0.2741, 0.3346], ["O", "2a", 0.23, 0.0666, 0.7117], ["O", "2a", 0.2377, 0.4069, 0.5796], ["O", "2a", 0.2656, 0.0765, 0.5176], ["O", "2a", 0.2671, 0.2533, 0.1453], ["O", "2a", 0.2698, 0.3925, 0.7743], ["O", "2a", 0.4878, 0.2728, 0.242], ["O", "2a", 0.4969, 0.0897, 0.615], ["O", "2a", 0.5026, 0.4068, 0.4842], ["O", "2a", 0.504, 0.437, 0.8728], ["O", "2a", 0.7091, 0.2361, 0.3389], ["O", "2a", 0.7203, 0.2224, 0.9602], ["O", "2a", 0.7217, 0.4286, 0.5857], ["O", "2a", 0.738, 0.0924, 0.7158], ["O", "2a", 0.7624, 0.2309, 0.1523], ["O", "2a", 0.7644, 0.4247, 0.7773], ["O", "2a", 0.772, 0.1085, 0.5221], ["O", "2a", 0.9923, 0.2285, 0.052], ["O", "2a", 0.999, 0.0968, 0.8122]], "relaxed_in": "r²SCAN+U (U = 2.7 eV on Mo)", "starting_structure": "a calculated one from the Materials Project"}, "values": {"band_gap_eV": 0.67, "gap_type": "indirect, but nearly direct", "least_direct_gap_eV": 0.7, "sizes_of_the_largest_moments_within_atomic_spheres_μB": {"Mo": 1.07, "O": 0.11}}, "ground_state": {"method": "r²SCAN+U", "program": "dft", "energy_above_hull_meV_per_atom": 6, "band_gap_eV": 0.8, "magnetic_order": "antiferromagnetic"}, "notes_on_the_results": {"notes": ["HSE06's state is the lower of two that were found with the d or f orbitals filled differently, by 2 meV per atom.", "HSE06 can hold up moments and open a false gap in a compound of a 4d or 5d metal that is really a metal, as many ruthenates and molybdates are.", "The remaining notes are on the crystal's structure and ground state.", "The crystal's relaxation began in space group Pna2_1 with 60 atoms in the primitive cell, and didn't keep that symmetry."]}, "run_times": {"this_property": ["HSE06 single point with band energies, 2 runs (120 atoms, 4 k-points, bands at 1 k-point, spin-polarised): 35 to 45 min each on 32 vCPUs (AMD EPYC).", "PBEsol+U single point, 4 runs (120 atoms, 4 k-points, spin-polarised): 29 to 40 s each on 16 vCPUs (AMD EPYC), summing to 2.3 min.", "PBEsol+U search for the lowest filling of the orbitals (120 atoms, 4 k-points, spin-polarised, light settings): 15 min on 32 vCPUs (AMD EPYC).", "Together these used 51 vCPU-hours."]}}